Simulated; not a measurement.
{"formula": "MgAg8Sn2", "space_group": "C2/m", "property": "Mössbauer parameters", "of": {"nucleus": "119Sn"}, "method": {"name": "r²SCAN", "program": "dft", "known_error": "In our tests its isomer shifts missed 27 measured ones by 0.12 mm/s on average, and its splittings were typically a quarter off, and too large for tin(II)."}, "notes": ["The parameters are for atoms at rest. Velocities are for the γ ray of 23.87 keV. The splitting has the sign of eQVzz, for the excited level's tabulated quadrupole moment Q of −132 mb (Stone, IAEA, INDC(NDS)-0833, 2021).", "The isomer shift is against CaSnO₃ or SnO₂, from the density at the nucleus by a straight line that is fitted to the measured shifts of 27 sites. How well it ranks similar crystals hasn't been tested.", "Spin–orbit coupling is left out, which can move the gradients at and beside Sn. In our tests it moved some heavy elements' by next to nothing, and Bi's in Bi₂Se₃ by over half.", "Where the asymmetry is near 1, the signs and Vzz's axis say little.", "The remaining notes are on the crystal's structure and ground state.", "r²SCAN puts grey tin, the reference for Sn, about 0.1 eV per atom too far below white tin, the metal (against the real difference in Mehl et al., arXiv:2010.07168). So a metal's formation energy can be about 0.1 eV too high for each Sn atom, as our fit to measured intermetallics also finds, with a wide scatter. That changes its energy above the hull only where elemental Sn is a competing phase."], "structure": {"cell": {"a": 15.372, "b": 4.173, "c": 6.62, "beta": 105.32}, "sites": [["Mg", "2a", 0, 0, 0], ["Ag", "4i", 0.0857, 0, 0.4537], ["Ag", "4i", 0.1775, 0, 0.9176], ["Ag", "4i", 0.3688, 0, 0.8175], ["Ag", "4i", 0.4563, 0, 0.2677], ["Sn", "4i", 0.277, 0, 0.3502]], "relaxed_in": "r²SCAN", "starting_structure": "a calculated one from the Alexandria database"}, "values": {"sites": {"Sn": {"isomer_shift_mm_per_s": 2.23, "quadrupole_splitting_mm_per_s": -0.3, "Vzz_1e21_V_per_m2": 3.25, "asymmetry": 0.82, "Vzz_axis": "towards a neighbouring Ag"}}}, "ground_state": {"method": "r²SCAN", "program": "dft", "energy_above_hull_meV_per_atom": 41, "magnetic_order": "none"}, "notes_on_the_results": {"notes": ["By Löwdin's projections, Sn's valence shell holds 1.66 s and 3.14 p electrons, of which the p orbital along the axis of Vzz holds 1.02 electrons, and the two across it 1.06 each on average. These counts move charge from anions to cations, so they compare only between sites with like neighbours, and to about 0.03 electron. In our tests an imbalance of under 0.2 electron followed the gradient poorly. In a few test crystals an s electron was worth about +3.6 mm/s of shift, and a p electron −0.4."]}, "run_times": {"this_property": ["r²SCAN single point with electric field gradients, 2 runs (11 atoms): 16 s (450 k-points) and 23 s (1,024 k-points) on 16 vCPUs (AMD EPYC).", "r²SCAN single point (11 atoms, 450 k-points): 23 s on 16 vCPUs (AMD EPYC).", "Together these used 17 vCPU-minutes."]}}